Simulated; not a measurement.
{"conductor": "Cu (fcc)", "grain_boundary": "asymmetric 52.2° boundary (3 -4 0)/(2 -11 10) (Σ75)", "guest": "C", "series": ["One C atom in each repeat of the asymmetric 52.2° boundary (3 -4 0)/(2 -11 10) (Σ75) of Cu (fcc)"], "method_of_the_energies": "Plane-wave PAW DFT in our DFT code, at 0 K, without vibrations or spin–orbit coupling. The periodic cell has 251 atoms, and two boundaries about 15 Å apart, which an inversion makes alike. r²SCAN relaxed its atoms (to 0.015 eV/Å, on a coarser mesh, and without the program's test for saddles) and its third vector. The energies are single points on a mesh of 20 k-points in the whole zone, in a single layer along the normal, with a Gaussian smearing of 0.15 eV extrapolated to none, and with the search for lower electronic states on. Those in PBEsol and RPBE are on r²SCAN's structures, scaled evenly to each method's own bulk volume. The plane waves fade out smoothly around 540 eV in r²SCAN, 510 eV in PBEsol and 510 eV in RPBE. The segregation energy is the cost of moving the guest to the boundary from the perfect crystal, so a negative one favours the boundary. In the perfect crystal the guest has the lowest of 2 forms that r²SCAN relaxed, in holes that a learned potential proposed or in an atom's place. That cell is fixed, and has 144 sites and 78 k-points. Any of the host's atoms that are gained or lost count at the bulk's energy. The clean boundary has the same cutoffs and k-points.", "method_of_the_resistance": "Landauer transmission at zero bias between two semi-infinite perfect crystals, from plane-wave PAW DFT in our DFT code, in r²SCAN, PBEsol and LAK (the meta-GGA of Lebeda, Aschebrock and Kümmel), all on one structure. The junction's potential comes from a slab of 379 atoms, with about 15 Å or more of each crystal, k-points that span 38 Å or more, a Gaussian smearing of 0.1 eV and no search for lower electronic states. Each crystal's potential comes from a bulk run of its own. The plane waves fade out smoothly around 540 eV in r²SCAN, 510 eV in PBEsol and 570 eV in LAK. The conductance per area, G, is averaged over the electrons' energies at 300 K, with the atoms at rest, and is summed over 62 inequivalent k-points in r²SCAN, on a fixed mesh of 12×10. With G₁ and G₂ the perfect crystals' ballistic conductances, the specific resistance is 1/G − (1/G₁ + 1/G₂)/2, a formula that takes the arriving electrons' directions to be randomised. 1 fΩ m² is 10⁻¹⁵ Ω m². The junction is one boundary of the periodic cell, cut midway to the next on each side, and not relaxed again. The program's second, refined self-consistent run was left out.", "structure_found_by": "The clean boundary is the lowest that r²SCAN relaxed after a search on learned potentials. The learned potential PET-MAD relaxed one C atom in each of 176 of the boundary's holes, which gave 70 unlike sites that lie within 4 Å of its plane and beside a disturbed atom. This series takes that potential's three lowest, and others spread evenly over its ranks. This one was number 10 from the lowest, and r²SCAN relaxed it, with no annealing. The guests repeat with the cell.", "tests": "For three lone O and C atoms at such boundaries in Ru and Cu, finer meshes at the boundary changed the segregation energy by at most 0.025 eV (2.5%). A finer sum over k-points, with 15 Å of each crystal in place of 11, changed the added resistance by at most 3% of itself. Thicker grains weren't tested with a guest. Without one, grains about 1.7 times as thick changed the resistance by 7% in MoSi2, by 4% in Cu and by under 2% in seven other conductors. On 15 ordered grain boundaries in 11 conductors, 25 Å of each crystal in the slab changed the resistance by at most 0.5%. As a second code, SIESTA with TBtrans repeated 21 of our smaller general boundaries and faults in PBEsol, on the same structures and by the same formula. Of those, 9 had guests, and all were drawn at random. Our DFT code's whole resistance differed from SIESTA's by a median 0.9%, and by at most 19%.", "lab_check": "We found no usable measurement of what a known amount of an impurity adds to a boundary's resistance. On elemental metals' clean boundaries this method missed its lab check, as in earlier studies, since real polycrystals resisted up to several times as much. These energies haven't been compared with measurements.", "geometry": {"chosen": "At random, from the boundaries with unlike planes on the two sides that fit a small periodic cell, are turned by over 15° and lie over 10° from a symmetric one, leaving out those near Σ3 to Σ11. It stands for a general boundary, but isn't a draw from a real film's.", "lower grain": {"plane": "(3 -4 0)", "along_x": "[4 3 1]"}, "upper grain": {"plane": "(2 -11 10)", "along_x": "[5 0 -1]"}, "disorientation_deg": 52.2, "that_smallest_equivalent_rotation's_axis_from_the_boundary's_normal_deg": 90, "sigma": 75, "largest_strain_of_either_grain_in_the_plane_percent": 0.0, "r²SCAN_lattice_constants_A": [3.576, 3.576, 3.576]}, "guests_per_nm2": 1.04, "segregation_energy_eV": {"r²SCAN": -0.68, "PBEsol": -0.73, "RPBE": -0.41}, "resistance": {"r²SCAN": {"specific_resistance_fOhm_m2": 0.251, "conductance_per_fOhm_m2": 0.9028, "perfect_crystal's_ballistic_conductance_per_fOhm_m2": 1.17, "percent_of_channels_reflected": 22.7, "percent_that_must_reflect_for_want_of_a_channel_at_the_same_wavevector_of_this_cell": 3.0, "change_in_the_resistance_on_every_other_k_point_percent": -1.0}, "PBEsol": {"specific_resistance_fOhm_m2": 0.248, "conductance_per_fOhm_m2": 0.9066, "perfect_crystal's_ballistic_conductance_per_fOhm_m2": 1.17, "percent_of_channels_reflected": 22.4, "percent_that_must_reflect_for_want_of_a_channel_at_the_same_wavevector_of_this_cell": 3.0, "change_in_the_resistance_on_every_other_k_point_percent": -1.0}, "LAK": {"specific_resistance_fOhm_m2": 0.26, "conductance_per_fOhm_m2": 0.8946, "perfect_crystal's_ballistic_conductance_per_fOhm_m2": 1.17, "percent_of_channels_reflected": 23.3, "percent_that_must_reflect_for_want_of_a_channel_at_the_same_wavevector_of_this_cell": 3.0, "change_in_the_resistance_on_every_other_k_point_percent": -1.1}}, "its_range_across_methods_as_percent_of_their_mean": 5.1, "resistivity_that_one_such_boundary_across_a_line_every_10_nm_would_add_uOhm_cm": {"r²SCAN": 2.51, "PBEsol": 2.48, "LAK": 2.6}, "the_clean_boundary": {"r²SCAN_energy_J_m2": 0.93, "specific_resistance_fOhm_m2": {"r²SCAN": 0.196, "PBEsol": 0.195, "LAK": 0.202}}, "added_resistance": {"fOhm_m2": {"r²SCAN": 0.056, "PBEsol": 0.052, "LAK": 0.059}, "as_percent_of_the_clean": {"r²SCAN": 28.4, "PBEsol": 26.9, "LAK": 29.1}, "agreement": "Every method has the resistance rise.", "fOhm_m2_on_every_other_k_point": {"r²SCAN": 0.05, "PBEsol": 0.047, "LAK": 0.054}}, "the_boundary": {"about": "In r²SCAN, against the perfect crystal with as many atoms. An atom is disturbed if its dozen or so nearest neighbours lie, as a root mean square, over 0.25 Å from their places on either side. Those counts, the distances and the holes are of the host's atoms alone. A guest's neighbours reach to 1.25 times its shortest bond to another element, allowing for the atoms' sizes.", "guests": [{"height_over_the_boundary's_plane_A": 0.3, "neighbours_A": [["Cu", 2.01], ["Cu", 2.02], ["Cu", 2.03], ["Cu", 2.06], ["Cu", 2.11], ["Cu", 2.16], ["Cu", 2.19]], "Voronoi_volume_A3": 8.2, "Bader_charge_e": -0.99}], "the_guest_in_the_bulk": {"sort": "an added atom", "neighbours_A": [["Cu", 1.9], ["Cu", 1.91], ["Cu", 1.91], ["Cu", 1.91], ["Cu", 1.91], ["Cu", 1.91]], "Voronoi_volume_A3": 6.9, "Bader_charge_e": -1.01}, "farthest_that_a_host_atom_moved_A": 0.31, "with_the_guests": {"repeat's_area_A2": 95.9, "excess_volume_A3_per_A2": 0.26, "disturbed_atoms_per_nm2": 39.6, "thickness_of_their_layer_A": 6.0, "change_in_pairs_within_3.05_A_per_nm2": {"Cu–Cu": -16.7}, "shortest_distances_A": {"Cu–Cu": {"here": 2.3, "in_the_bulk": 2.53}}, "roomiest_hole's_distance_to_its_atoms_A": {"here": 2.04, "in_the_bulk": 1.79}}, "clean": {"repeat's_area_A2": 95.9, "excess_volume_A3_per_A2": 0.21, "disturbed_atoms_per_nm2": 38.6, "thickness_of_their_layer_A": 5.9, "change_in_pairs_within_3.05_A_per_nm2": {"Cu–Cu": -10.4}, "shortest_distances_A": {"Cu–Cu": {"here": 2.29, "in_the_bulk": 2.53}}, "roomiest_hole's_distance_to_its_atoms_A": {"here": 2.0, "in_the_bulk": 1.79}}}, "structure": {"repeat_in_the_plane_A": [[9.1162, 0.0, 0.0], [2.1037, 10.5187, 0.0]], "lower_crystal": {"fills_the_heights_below_A": -0.179, "vectors_A": [[0.7012, 3.5062, 0.0], [-8.415, 3.5062, 0.0], [-2.4544, 0.4909, 0.3576]], "atoms_A": [["Cu", 9.817, 3.506, 0.0]]}, "atoms_between_A": [["Cu", 0.696, 3.5, -0.008], ["Cu", 0.0, 0.0, 0.0], ["Cu", 1.407, 7.019, 0.008], ["Cu", 8.061, 7.508, 0.352], ["Cu", 7.364, 3.997, 0.372], ["Cu", 6.656, 0.488, 0.373], ["Cu", 5.61, 7.995, 0.71], ["Cu", 4.203, 0.978, 0.713], ["Cu", 4.909, 4.49, 0.722], ["Cu", 2.45, 4.982, 1.051], ["Cu", 3.152, 8.489, 1.055], ["Cu", 1.748, 1.466, 1.061], ["Cu", 9.809, 8.978, 1.435], ["Cu", 9.119, 5.48, 1.436], ["Cu", 8.399, 1.956, 1.45], ["Cu", 5.952, 2.457, 1.788], ["Cu", 6.662, 5.967, 1.789], ["Cu", 7.351, 9.457, 1.802], ["Cu", 4.203, 6.46, 2.122], ["Cu", 4.895, 9.943, 2.139], ["Cu", 3.508, 2.947, 2.156], ["Cu", 1.034, 3.432, 2.462], ["Cu", 2.433, 10.445, 2.488], ["Cu", 1.753, 6.956, 2.506], ["Cu", 8.412, 7.437, 2.855], ["Cu", 7.721, 3.949, 2.865], ["Cu", 6.981, 0.401, 2.891], ["Cu", 4.537, 0.894, 3.205], ["Cu", 5.947, 7.909, 3.227], ["Cu", 5.27, 4.445, 3.247], ["Cu", 2.796, 4.922, 3.517], ["Cu", 2.094, 1.384, 3.541], ["Cu", 3.484, 8.413, 3.566], ["Cu", 10.141, 8.9, 3.941], ["Cu", 9.494, 5.432, 3.942], ["Cu", 8.722, 1.876, 3.963], ["Cu", 6.298, 2.417, 4.246], ["Cu", 7.036, 5.93, 4.313], ["Cu", 7.669, 9.338, 4.34], ["Cu", 4.534, 6.388, 4.62], ["Cu", 5.227, 9.833, 4.651], ["Cu", 3.885, 2.886, 4.669], ["Cu", 1.367, 3.341, 4.881], ["Cu", 2.741, 10.377, 4.957], ["Cu", 2.101, 6.911, 5.068], ["Cu", 8.099, 3.931, 5.333], ["Cu", 8.767, 7.362, 5.371], ["Cu", 7.271, 0.302, 5.419], ["Cu", 4.853, 0.821, 5.633], ["Cu", 6.229, 7.765, 5.813], ["Cu", 5.718, 4.514, 5.835], ["Cu", 3.1, 4.797, 5.931], ["Cu", 2.454, 1.285, 5.99], ["Cu", 3.798, 8.351, 6.101], ["Cu", 10.386, 8.885, 6.481], ["Cu", 9.875, 5.402, 6.514], ["Cu", 9.001, 1.783, 6.517], ["Cu", 6.606, 2.355, 6.607], ["Cu", 7.93, 9.135, 6.946], ["Cu", 4.535, 6.277, 7.107], ["Cu", 5.52, 9.822, 7.209], ["Cu", 1.701, 3.167, 7.212], ["Cu", 4.328, 3.064, 7.29], ["Cu", 7.717, 6.372, 7.323], ["Cu", 3.11, 10.271, 7.344], ["Cu", 8.235, 3.95, 7.763], ["Cu", 2.298, 7.175, 7.796], ["Cu", 5.284, 0.734, 7.937], ["Cu", 7.693, 0.242, 8.123], ["Cu", 2.748, 4.87, 8.34], ["Cu", 5.921, 7.758, 8.362], ["Cu", 2.958, 1.42, 8.46], ["C", 8.474, 2.068, 8.492], ["Cu", 6.041, 5.036, 8.534], ["Cu", 9.313, 8.219, 8.722], ["Cu", 6.448, 2.635, 8.957], ["Cu", 9.6, 5.73, 8.992], ["Cu", 3.714, 8.809, 9.183], ["Cu", 0.836, 3.269, 9.403], ["Cu", 0.906, 0.814, 9.411], ["Cu", 4.119, 6.368, 9.558], ["Cu", 7.26, 9.398, 9.644], ["Cu", 4.327, 3.716, 9.767], ["Cu", 7.518, 6.767, 9.893], ["Cu", 4.719, 1.316, 10.108], ["Cu", 7.821, 4.331, 10.239], ["Cu", 10.599, 9.716, 10.297], ["Cu", 1.921, 7.285, 10.343], ["Cu", 8.132, 1.8, 10.459], ["Cu", 4.997, 10.35, 10.678], ["Cu", 2.251, 4.823, 10.71], ["Cu", 2.557, 2.303, 10.852], ["Cu", 5.483, 7.898, 10.854], ["Cu", 5.743, 5.334, 11.102], ["Cu", 8.878, 8.312, 11.301], ["Cu", 6.476, 0.297, 11.367], ["Cu", 6.085, 2.865, 11.41], ["Cu", 9.26, 5.848, 11.543], ["Cu", 3.32, 8.85, 11.772], ["Cu", 9.591, 3.359, 11.841], ["Cu", 0.821, 0.828, 11.87], ["Cu", 3.666, 6.382, 12.018], ["Cu", 3.972, 3.873, 12.268], ["Cu", 6.794, 9.415, 12.268], ["Cu", 4.313, 1.374, 12.437], ["Cu", 7.153, 6.878, 12.449], ["Cu", 7.498, 4.397, 12.73], ["Cu", 10.316, 9.871, 12.815], ["Cu", 7.841, 1.876, 12.89], ["Cu", 1.551, 7.395, 12.895], ["Cu", 1.882, 4.909, 13.184], ["Cu", 4.686, 10.397, 13.305], ["Cu", 2.22, 2.398, 13.356], ["Cu", 5.067, 7.915, 13.373], ["Cu", 5.394, 5.412, 13.617], ["Cu", 8.548, 8.428, 13.831], ["Cu", 6.095, 0.409, 13.853], ["Cu", 5.731, 2.92, 13.859], ["Cu", 8.902, 5.94, 14.067], ["Cu", 9.237, 3.433, 14.312], ["Cu", 2.955, 8.934, 14.325], ["Cu", 0.486, 0.925, 14.359], ["Cu", 3.297, 6.443, 14.515], ["Cu", 3.627, 3.942, 14.77], ["Cu", 6.447, 9.46, 14.81], ["Cu", 3.974, 1.446, 14.883], ["Cu", 6.8, 6.956, 14.967]], "upper_crystal": {"fills_the_heights_above_A": 15.095, "vectors_A": [[9.1162, 0.0, 0.0], [2.1037, 10.5187, 0.0], [0.3506, -2.5011, 0.1192]], "atoms_A": [["Cu", 6.794, 6.959, 15.035]]}}, "run_times": ["relaxations of the guest in the boundary's holes, on the learned potential PET-MAD (251 atoms): 736 s on 32 vCPUs (Intel Xeon).", "r²SCAN relaxation of the boundary with its guest, in our DFT code (251 atoms): 16 s on one H100.", "r²SCAN single points of the grains' perfect crystals, in our DFT code, 2 runs (1 atoms): 8 to 14 s each on one H200.", "r²SCAN relaxation of the clean boundary, in our DFT code (249 atoms): 11 s on one H200.", "relaxations of the guest in the perfect crystal's holes, on the learned potential PET-MAD (145 atoms): 98 s on 32 vCPUs (AMD EPYC).", "r²SCAN relaxation of the guest in the perfect crystal, in our DFT code, 2 runs (144 to 145 atoms): 13 to 19 s each on one H200.", "r²SCAN single point of the perfect supercell, in our DFT code (144 atoms): 45 s on 16 vCPUs (AMD EPYC).", "r²SCAN single point of the guest in the perfect crystal, in our DFT code (145 atoms): 86 s on one H200.", "r²SCAN single point of the perfect supercell, in our DFT code (144 atoms): 127 s on one H200.", "PBEsol relaxation of the bulk, in our DFT code (1 atoms): 6 s on 16 vCPUs (AMD EPYC).", "PBEsol single point of the guest in the perfect crystal, in our DFT code (145 atoms): 51 s on one H200.", "PBEsol single point of the perfect supercell, in our DFT code (144 atoms): 35 s on one H200.", "RPBE relaxation of the bulk, in our DFT code (1 atoms): 6 s on 16 vCPUs (AMD EPYC).", "RPBE single point of the guest in the perfect crystal, in our DFT code (145 atoms): 93 s on one H200.", "RPBE single point of the perfect supercell, in our DFT code (144 atoms): 41 s on one H200.", "r²SCAN single point of the bicrystal with its guests, in our DFT code (251 atoms): 97 s on one H200.", "PBEsol single point of the bicrystal with its guests, in our DFT code (251 atoms): 38 s on one H200.", "PBEsol single points of the grains' perfect crystals, in our DFT code (1 atoms): 14 s on one H200.", "RPBE single point of the bicrystal with its guests, in our DFT code (251 atoms): 48 s on one H100.", "RPBE single points of the grains' perfect crystals, in our DFT code (1 atoms): 12 s on one H200.", "r²SCAN single point of the bicrystal, in our DFT code (249 atoms): 128 s on one H200.", "PBEsol single point of the bicrystal, in our DFT code (249 atoms): 43 s on one H200.", "RPBE single point of the bicrystal, in our DFT code (249 atoms): 45 s on one H200.", "r²SCAN transmission in our DFT code, 2 runs (378 to 379 atoms): 236 to 245 s each on one H200.", "PBEsol transmission in our DFT code, 2 runs (378 to 379 atoms): 226 to 227 s each on one H200.", "LAK transmission in our DFT code, 2 runs (378 to 379 atoms): 263 to 264 s each on one H200.", "r²SCAN relaxation of the boundary with its guests taken out again, in our DFT code (249 atoms): 17 s on one H200."]}